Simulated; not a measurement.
{"formula": "YPt3Al2", "space_group": "P6_3/mmc", "property": "optical response and colour of a metal", "method": {"name": "r²SCAN", "program": "dft", "known_error": "In our tests on 21 metals, its reflectance near 633 nm missed the measured one by 4 percentage points in the median, but by 19 to 28 in copper, TiN and AuAl₂, and in an earlier test by 38 in VN."}, "notes": ["The spectrum is that of independent particles, without local fields or spin–orbit coupling. The free electrons' damping isn't calculated, but taken as 0.1 eV. The transitions between bands are smeared by 0.1 eV, and their lifetimes, which would smooth peaks and dips, are left out.", "A reflectance is a flat surface's at normal incidence, and the colour is that of its mirror reflection in daylight. They and ε are means over polarisations. The film is free-standing and has that mean ε, and the sunlight is AM1.5G. The sphere is far smaller than the wavelength, and a value for a range is a mean over photon energy.", "The lowest plasmon is taken as the first energy at which ε₁ rises through zero with an ε₂ under 2, or under 5 if that zero is sharp. The strongest peak of energy loss can lie far higher. Over 8 eV ε₁ often grazes zero, so the plasmon can be many eV wide, and another zero could have counted. Its energy hasn't been tested against measurement."], "values": {"unscreened_plasma_energy_of_free_electrons_eV": 4.99, "least_unscreened_plasma_energy_over_polarisations_eV": 4.36, "polarisation_of_plasmon_and_onset": "across c", "lowest_plasmon_eV": 16.61, "interband_onset_eV": null, "reflectance_percent": {"450 nm": 43, "550 nm": 41, "633 nm": 51, "650 nm": 53}, "permittivity_at_633_nm": {"ε1": -3.1, "ε2": 11}, "interband_ε2": {"0.5 eV": 38, "0.75 eV": 46, "1 eV": 43, "1.25 eV": 22, "1.5 eV": 16, "2 eV": 10, "3 eV": 9.7, "5 eV": 7.6}, "plasmonic_quality_−ε1/ε2_at_633_nm": 0.3, "colour_CIELAB": {"L*": 72, "a*": 5, "b*": 1, "C*": 6}, "sunlight_absorbed_by_an_opaque_piece_percent": 41, "daylight_through_a_10_nm_film_percent": 39, "width_of_hyperbolic_range_eV": 0.0, "absorption_of_a_small_sphere_in_water_um2_per_um3": {"400 to 700 nm": 22, "700 to 1350 nm": 6.1}, "mean_interband_ε2_from_800_to_2500_nm": 34}, "structure": {"cell": {"a": 4.324, "c": 12.666}, "sites": [["Y", "2b", 0, 0, 0.25], ["Pt", "2a", 0, 0, 0], ["Pt", "4f", "1/3", "2/3", 0.1251], ["Al", "4f", "1/3", "2/3", 0.5757]], "relaxed_in": "r²SCAN", "starting_structure": "a calculated one from the Open Quantum Materials Database"}, "ground_state": {"method": "r²SCAN", "program": "dft", "energy_above_hull_meV_per_atom": 0, "magnetic_order": "none"}, "notes_on_the_results": {"notes": ["The free electrons' plasma energy is 4.99 eV (5.3 across c and 4.4 along c). The plasmon is given for light polarised across c, where the crystal conducts best. That polarisation's ε₁ first rises through zero at 2.27 eV, but with an ε₂ of 9.1 that is too damped to count as a plasmon. The lowest zero that is sharp, or has little loss, is the plasmon at 16.61 eV.", "Up to 8 eV, the mean ε₂ of the transitions between bands has local peaks of 46 at 0.8 eV, 12 at 2.6 eV and 11 at 4.4 eV. For light polarised across c, the ε₂ of the transitions between bands is already over 1 at 0.3 eV, the lowest energy that is looked at, so no onset is given. A clear window, in which it stays under 1 just above the plasmon, is looked for only where the plasmon lies under 5 eV.", "At 633 nm, depending on the polarisation, it reflects 53% across c and 47% along c, a contrast of 6 points.", "The absorption of a small sphere of it in water has no strong, clear peak between 0.5 and 5 eV, but rises to 59 μm² per μm³ by 5 eV. The sphere's plasmon needs ε₁ near −3.5 and a small ε₂.", "From 4.59 eV to 6.43 eV, ε₁ is negative for one polarisation and positive for another, and that is the widest of several such stretches. But to count as hyperbolic it has to be larger in size than ε₂ in both, and no such range is 0.05 eV wide. Within that stretch it comes nearest at 5.84 eV, where ε is −1.4 + 6.3i across c and 1.0 + 4.8i along c."]}, "run_times": {"this_property": ["r²SCAN single point with independent-particle optics (12 atoms, 400 k-points, 174 bands, k·p interpolation between the k-points): 2.2 min on 4 vCPUs (AMD EPYC)."]}}